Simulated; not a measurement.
{"formula": "ScAgAuGa", "space_group": "F-43m", "property": "optical response and colour of a metal", "method": {"name": "r²SCAN", "program": "dft", "known_error": "In our tests on 21 metals, its reflectance near 633 nm missed the measured one by 4 percentage points in the median, but by 19 to 28 in copper, TiN and AuAl₂, and in an earlier test by 38 in VN."}, "notes": ["The spectrum is that of independent particles, without local fields or spin–orbit coupling. The free electrons' damping isn't calculated, but taken as 0.1 eV. The transitions between bands are smeared by 0.1 eV, and their lifetimes, which would smooth peaks and dips, are left out.", "A reflectance is a flat surface's at normal incidence, and the colour is that of its mirror reflection in daylight. They and ε are means over polarisations. The film is free-standing and has that mean ε, and the sunlight is AM1.5G. The sphere is far smaller than the wavelength, and a value for a range is a mean over photon energy.", "r²SCAN puts the filled d bands of Ag and Au too high, so any transitions from them begin too low, in a true metal by some tenths of an eV.", "The lowest plasmon is taken as the first energy at which ε₁ rises through zero with an ε₂ under 2, or under 5 if that zero is sharp. The strongest peak of energy loss can lie far higher. Over 8 eV ε₁ often grazes zero, so the plasmon can be many eV wide, and another zero could have counted. Its energy hasn't been tested against measurement."], "values": {"unscreened_plasma_energy_of_free_electrons_eV": 5.0, "lowest_plasmon_eV": 12.53, "interband_onset_eV": null, "reflectance_percent": {"450 nm": 47, "550 nm": 60, "633 nm": 71, "650 nm": 72}, "permittivity_at_633_nm": {"ε1": -15, "ε2": 19}, "interband_ε2": {"0.5 eV": 6.0, "0.75 eV": 19, "1 eV": 17, "1.25 eV": 42, "1.5 eV": 44, "2 eV": 17, "3 eV": 9.0, "5 eV": 8.8}, "plasmonic_quality_−ε1/ε2_at_633_nm": 0.81, "colour_CIELAB": {"L*": 82, "a*": 3, "b*": 14, "C*": 14}, "sunlight_absorbed_by_an_opaque_piece_percent": 39, "daylight_through_a_10_nm_film_percent": 29, "absorption_of_a_small_sphere_in_water_um2_per_um3": {"400 to 700 nm": 21, "700 to 1350 nm": 3.3}, "mean_interband_ε2_from_800_to_2500_nm": 27}, "structure": {"cell": {"a": 6.548}, "sites": [["Sc", "4a", 0, 0, 0], ["Ag", "4c", 0.25, 0.25, 0.25], ["Au", "4d", 0.75, 0.75, 0.75], ["Ga", "4b", 0.5, 0.5, 0.5]], "relaxed_in": "r²SCAN", "starting_structure": "a calculated one from the Open Quantum Materials Database"}, "ground_state": {"method": "r²SCAN", "program": "dft", "energy_above_hull_meV_per_atom": 121, "magnetic_order": "none"}, "notes_on_the_results": {"notes": ["The mean ε₁ first rises through zero at 0.88 eV, but with an ε₂ of 22 that is too damped to count as a plasmon. The lowest zero that is sharp, or has little loss, is the plasmon at 12.53 eV.", "Up to 8 eV, the mean ε₂ of the transitions between bands has local peaks of 47 at 1.4 eV, 13 at 3.7 eV and 6.5 at 6.9 eV. It is already over 1 at 0.3 eV, the lowest energy that is looked at, so no onset is given. A clear window, in which it stays under 1 just above the plasmon, is looked for only where the plasmon lies under 5 eV.", "Between 0.5 and 5 eV, a small sphere of it in water absorbs with its most prominent peak at 4.04 eV, where its cross-section for each volume is 45 μm² per μm³ and ε is −1.1 + 8.8i. By 5 eV that cross-section has risen further, to 61. The sphere's plasmon needs ε₁ near −3.5 and a small ε₂."]}, "run_times": {"this_property": ["r²SCAN single point with independent-particle optics (4 atoms, 1,024 k-points, 59 bands, k·p interpolation between the k-points): 26 s on 4 vCPUs (AMD EPYC)."]}}